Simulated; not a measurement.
{"formula": "Li4ZrNbTe2O12", "space_group": "P1", "property": "electric field gradients and quadrupole couplings", "method": {"name": "r²SCAN", "program": "dft", "known_error": "In our tests on 74 crystals, 83 quadrupole couplings of various elements lay typically 10% from the measured ones, and within 25% four times in five, though small ones can be far off."}, "notes": ["The gradients are for atoms at rest. Vzz is the tensor's principal value of largest size. A coupling is the size of eQVzz/h, for the isotope's tabulated quadrupole moment Q (Stone, IAEA, INDC(NDS)-0833, 2021). A site's number counts its element's sites in the structure's order.", "Spin–orbit coupling is left out, which can move the gradients at and beside Te. In our tests it moved some heavy elements' by next to nothing, and Bi's in Bi₂Se₃ by over half."], "caution": "The crystal's structure or ground state is in some doubt; see the notes after the results.", "values": {"sites": {"Li1": {"Vzz_1e21_V_per_m2": 0.14, "asymmetry": 0.25, "isotope": "7Li", "quadrupole_coupling_size_MHz": 0.133, "highest_NQR_line_MHz": 0.067}, "Li2": {"Vzz_1e21_V_per_m2": 0.11, "asymmetry": 0.38, "isotope": "7Li", "quadrupole_coupling_size_MHz": 0.111, "highest_NQR_line_MHz": 0.057}, "Li3": {"Vzz_1e21_V_per_m2": 0.11, "asymmetry": 0.35, "isotope": "7Li", "quadrupole_coupling_size_MHz": 0.103, "highest_NQR_line_MHz": 0.053}, "Li4": {"Vzz_1e21_V_per_m2": 0.14, "asymmetry": 0.15, "isotope": "7Li", "quadrupole_coupling_size_MHz": 0.132, "highest_NQR_line_MHz": 0.066}, "Zr": {"Vzz_1e21_V_per_m2": -5.56, "asymmetry": 0.18, "isotope": "91Zr", "quadrupole_coupling_size_MHz": 23.7, "highest_NQR_line_MHz": 7.05}, "Nb": {"Vzz_1e21_V_per_m2": 7.0, "asymmetry": 0.05, "Vzz_axis": "towards a neighbouring O", "isotope": "93Nb", "quadrupole_coupling_size_MHz": 54.1, "highest_NQR_line_MHz": 9.02}, "Te1": {"Vzz_1e21_V_per_m2": -6.92, "asymmetry": 0.23}, "Te2": {"Vzz_1e21_V_per_m2": 7.27, "asymmetry": 0.05}, "O1": {"Vzz_1e21_V_per_m2": 9.03, "asymmetry": 0.2, "isotope": "17O", "quadrupole_coupling_size_MHz": 5.59, "highest_NQR_line_MHz": 1.66}, "O2": {"Vzz_1e21_V_per_m2": 7.66, "asymmetry": 0.3, "isotope": "17O", "quadrupole_coupling_size_MHz": 4.74, "highest_NQR_line_MHz": 1.4}, "O3": {"Vzz_1e21_V_per_m2": 10.7, "asymmetry": 0.11, "isotope": "17O", "quadrupole_coupling_size_MHz": 6.64, "highest_NQR_line_MHz": 1.99}, "O4": {"Vzz_1e21_V_per_m2": 12.2, "asymmetry": 0.15, "isotope": "17O", "quadrupole_coupling_size_MHz": 7.53, "highest_NQR_line_MHz": 2.25}, "O5": {"Vzz_1e21_V_per_m2": 10.8, "asymmetry": 0.23, "isotope": "17O", "quadrupole_coupling_size_MHz": 6.68, "highest_NQR_line_MHz": 1.98}, "O6": {"Vzz_1e21_V_per_m2": 12.2, "asymmetry": 0.18, "isotope": "17O", "quadrupole_coupling_size_MHz": 7.54, "highest_NQR_line_MHz": 2.25}, "O7": {"Vzz_1e21_V_per_m2": 9.93, "asymmetry": 0.12, "isotope": "17O", "quadrupole_coupling_size_MHz": 6.15, "highest_NQR_line_MHz": 1.84}, "O8": {"Vzz_1e21_V_per_m2": 10.8, "asymmetry": 0.16, "isotope": "17O", "quadrupole_coupling_size_MHz": 6.69, "highest_NQR_line_MHz": 2.0}, "O9": {"Vzz_1e21_V_per_m2": 8.34, "asymmetry": 0.18, "isotope": "17O", "quadrupole_coupling_size_MHz": 5.16, "highest_NQR_line_MHz": 1.54}, "O10": {"Vzz_1e21_V_per_m2": 12.2, "asymmetry": 0.07, "isotope": "17O", "quadrupole_coupling_size_MHz": 7.57, "highest_NQR_line_MHz": 2.27}, "O11": {"Vzz_1e21_V_per_m2": 10.7, "asymmetry": 0.09, "isotope": "17O", "quadrupole_coupling_size_MHz": 6.65, "highest_NQR_line_MHz": 1.99}, "O12": {"Vzz_1e21_V_per_m2": 10.1, "asymmetry": 0.11, "isotope": "17O", "quadrupole_coupling_size_MHz": 6.25, "highest_NQR_line_MHz": 1.87}}}, "structure": {"cell": {"a": 5.169, "b": 5.514, "c": 7.547, "alpha": 84.92, "beta": 89.97, "gamma": 89.97}, "sites": [["Li", "1a", 0, 0, 0], ["Li", "1a", 0.0028, -0.0168, 0.4913], ["Li", "1a", 0.4966, 0.4826, -0.0101], ["Li", "1a", 0.5031, 0.5048, 0.5007], ["Zr", "1a", 0, 0.5561, 0.2776], ["Nb", "1a", 0.5011, 0.0558, 0.7766], ["Te", "1a", 0.0025, 0.5581, 0.7804], ["Te", "1a", 0.4991, 0.0643, 0.2803], ["O", "1a", 0.1351, 0.5864, 0.0252], ["O", "1a", 0.183, 0.9005, 0.723], ["O", "1a", 0.206, 0.2453, 0.3576], ["O", "1a", 0.3183, 0.7725, 0.356], ["O", "1a", 0.329, 0.3919, 0.7272], ["O", "1a", 0.371, 0.0828, 0.0392], ["O", "1a", 0.6305, 0.0783, 0.5279], ["O", "1a", 0.6628, 0.3756, 0.2242], ["O", "1a", 0.6855, 0.7622, 0.855], ["O", "1a", 0.8094, 0.9012, 0.2253], ["O", "1a", 0.8089, 0.2585, 0.855], ["O", "1a", 0.8688, 0.5856, 0.5361]], "relaxed_in": "r²SCAN", "starting_structure": "a calculated one from the Materials Project"}, "ground_state": {"method": "r²SCAN", "program": "dft", "energy_above_hull_meV_per_atom": 61, "magnetic_order": "none"}, "notes_on_the_results": {"notes": ["By Löwdin's projections, Nb's d orbitals hold 3.07 electrons, and dxy + dx²−y² − (dxz + dyz)/2 − dz² is +0.09, with z along the axis of Vzz. These counts move charge from anions to cations, so they compare only between sites with like neighbours, and to about 0.03 electron. A positive imbalance makes Vzz more positive, but uneven p orbitals, which aren't counted, often outweigh it.", "At Li1, Li2, Li3, Li4, Zr, Te1, Te2, O1, O2, O3, O4, O5, O6, O7, O8, O9, O10, O11 and O12, a coarser mesh of k-points may change the gradient by up to a quarter, or by 0.04 × 10²¹ V/m² where it is small.", "The remaining notes are on the crystal's structure and ground state.", "The ground state's Fermi level lies about 0.8 eV above a gap of about 2.3 eV, with 1 electron between them for every 20 atoms.", "By the formula's charges, its Te has a partly filled s shell, so in the real crystal those ions may split into two valences and open a gap. In our tests BaBiO₃, SrBiO₃ and BiO₂ were metals with one Bi site, but had gaps in lower forms with two."]}, "run_times": {"this_property": ["r²SCAN single point with electric field gradients, 2 runs (20 atoms): 91 s (420 k-points) and 2.1 min (840 k-points) on 16 vCPUs (Intel Xeon).", "r²SCAN single point (20 atoms, 420 k-points): 80 s on 16 vCPUs (Intel Xeon).", "Together these used 79 vCPU-minutes."]}}